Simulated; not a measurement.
{"formula": "Ba7Al(BO3)6", "space_group": "R-3", "property": "surface energy and work function", "of": {"face": "(1 0 -1 1)", "terminations": ["Ba, with 2 O at 0.30 Å beneath it as cut", "B, with O at 0.20 Å beneath it as cut"]}, "method": {"name": "r²SCAN on a slab", "program": "dft", "known_error": "In our r²SCAN tests on four faces of Fe and Ni, work functions were 0.25 to 1.0 eV too low, and Fe's mean surface energy matched measurement; other magnets' are untested."}, "notes": ["The slab was started in the crystal's magnetic order, and no other was tried at the face.", "The surface stress is rough: in our test on one face of a metal, it went from 0.8 to 1.9 N/m with the mesh and the thickness.", "The cut breaks 15.6 Ba–O (2.62 to 3.08 Å) and 1.6 B–O (1.39 Å) bonds per nm², for the two new faces together.", "The slab's two sides differ, so its energy and stress are their means, and any pair of numbers is in the order of the terminations.", "The slab is bare and stoichiometric. A learned potential (PET-OMat) chose its cut and starting positions, from which r²SCAN relaxed it, with its middle held. A reconstruction may have been missed, and no other thickness was tried.", "The remaining notes are on the crystal's structure and ground state.", "Without a U, r²SCAN can turn an insulating oxide or halide with moments into a metal.", "r²SCAN can give a metal moments that are too large, or that the real one lacks, and can choose the wrong order."], "caution": "Some of these results are doubtful; see the notes after them.", "structure": {"cell": {"a": 13.037, "c": 9.512}, "sites": [["Ba", "3a", 0, 0, 0], ["Ba", "18f", 0.0424, 0.4725, 0.2984], ["Al", "3b", 0, 0, 0.5], ["B", "18f", 0.0587, 0.1884, 0.2575], ["O", "18f", 0.0087, 0.2535, 0.2116], ["O", "18f", 0.0351, 0.1396, 0.3917], ["O", "18f", 0.0382, 0.8637, 0.1727]], "relaxed_in": "r²SCAN", "starting_structure": "a guess, made by putting other elements into another crystal's structure, and relaxing or resizing it with learned potentials", "slab": {"atoms": 64, "thickness_A": 14.5, "surface_cell": {"a": 8.17, "b": 8.17, "gamma": 105.9}}}, "values": {"mean_surface_energy_J_per_m2": 0.7, "work_function_eV": null, "mean_tensile_surface_stress_averaged_over_directions_N_per_m": 0.4, "outer_atoms_move_out_from_slab_middle_A": [{"Ba": -0.23}, {"B": -0.2}]}, "ground_state": {"method": "r²SCAN", "program": "dft", "energy_above_hull_meV_per_atom": 11, "magnetic_order": "ferromagnetic", "kind_of_order_is_decided_in_this_method": false}, "notes_on_the_results": {"notes": ["The crystal has next to no gap, but the slab has one of 0.23 eV, and its Fermi level is taken at the middle of that. So its levels are unreliable, and aren't given as values.", "Relaxing moves O atoms by up to 1.5 Å, so the values are of a face that has rearranged, and may no longer end as it was cut.", "Another cut of this face gives 0.75 J/m², as the mean of its two sides.", "The remaining notes are on the crystal's structure and ground state.", "The magnetic order is undecided, since the lowest states are too close to rank with confidence.", "The ground state's Fermi level lies less than 0.1 eV below a gap of about 5.1 eV, with 1 hole between them for every 32 atoms. A functional without exact exchange, or a high symmetry, can spread out a carrier that the real crystal traps."]}, "run_times": {"this_property": ["The learned potential PET-OMat, first guess at the structure, which DFT may not use (32 atoms): 13 s on 4 vCPUs (AMD EPYC).", "The learned potential PET-OMat, screening and relaxations of candidate slabs, 4 runs: from 2.0 min (at most 96 atoms, 1 face) to 13 min (at most 200 atoms, 8 faces) on 16 vCPUs (AMD EPYC), summing to 30 min.", "r²SCAN relaxation in a fixed cell, 5 runs (spin-polarised, cell with vacuum): from 3.0 min (64 atoms, 20 k-points, 7 steps) to 12 min (128 atoms, 12 k-points, 14 steps) on 16 vCPUs (AMD EPYC), summing to 28 min.", "r²SCAN single point, 8 runs (spin-polarised): from 2.5 min (64 atoms, 42 k-points, cell with vacuum) to 7.0 min (128 atoms, 24 k-points, cell with vacuum) on 16 vCPUs, summing to 31 min.", "r²SCAN single point with band energies, 3 runs (spin-polarised, cell with vacuum): from 4.0 min (64 atoms, 42 k-points, bands at 17 k-points) to 10 min (128 atoms, 24 k-points, bands at 14 k-points) on 16 vCPUs (AMD EPYC), summing to 18 min.", "Together these used 29 vCPU-hours.", "These runs were for 5 cuts of its faces together."]}}